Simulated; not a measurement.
{"formula": "RhGa", "space_group": "Pm-3m", "property": "relaxed structure and ground state", "method": {"name": "r²SCAN-L", "program": "VASP 6.6.1", "in_general": "The crystal is relaxed with density functional theory in VASP, a plane-wave PAW code, using r²SCAN-L, a meta-GGA functional that takes the density's Laplacian in place of the orbitals' kinetic energy, with spin. DFT starts from a learned potential's guess (PET-MAD or PET-OMat) where that lies near the starting structure, and from the starting structure too where the guess goes far. A few collinear magnetic orders are tried wherever a moment survives, and the relaxation keeps the starting symmetry unless such an order lowers it. All this is at 0 K, for perfectly ordered crystals, without zero-point energy, spin–orbit coupling, a Hubbard U or long-range dispersion forces. VASP gives the energies, forces and stresses, and our own optimiser moves the atoms and the cell, with the stress corrected for the finite cutoff. With moments it converges badly in VASP at these settings. In our tests on 16 small magnets a tenth of its runs failed, and only four crystals had a result after four or more hours on 16 CPUs. Four elements that it doesn't take here converged in it to energies that seem too low by over 0.1 eV per atom, and a compound could do the same.", "caveats": ["In our tests this functional took one or more elements, which it isn't run on, to energies that seem too low by over 0.1 eV per atom. A compound could do the same."]}, "structure": {"cell": {"a": 3.025}, "sites": [["Rh", "1a", 0, 0, 0], ["Ga", "1b", 0.5, 0.5, 0.5]], "relaxed_in": "r²SCAN-L", "starting_structure": "a measured one from the Crystallography Open Database", "before_relaxation": {"space_group": "Pm-3m", "cell": {"a": 3.003}, "sites": [["Rh", "1a", 0, 0, 0], ["Ga", "1b", 0.5, 0.5, 0.5]]}}, "values": {"volume_Å3_per_atom": 13.84, "density_g_per_cm3": 10.35, "formation_energy_eV_per_atom": -0.645, "band_gap_eV": 0.0, "magnetic_order": "none"}, "measured": ["Measured at an unlisted temperature: a = 3.003 Å (Schulz et al., Journal of Phase Equilibria, 1991; COD 1540930). The relaxed volume is 2.2% larger."], "notes_on_the_results": {"notes": ["Relaxed RhGa: space group Pm-3m, 2 atoms in the primitive cell, 13.84 Å³ per atom, 10.35 g/cm³", "Neighbours: Rh has 8 Ga at 2.62 Å and 6 Rh at 3.03 Å. Ga has 8 Rh at 2.62 Å and 6 Ga at 3.03 Å.", "Formation energy: −0.645 eV per atom, from fcc Rh (space group Fm-3m) and α-Ga (space group Cmce).", "Magnetism: no moments. No lower state came from starting with parallel spins.", "Band gap (r²SCAN-L): none, so it is a metal. The density of states at the Fermi level, averaged over about 0.1 eV, is 0.33 per eV per atom."]}, "run_times": {"this_calculation": ["VASP, r²SCAN-L single point, 3 runs (2 atoms, light settings): from 25 s (256 k-points, spin-polarised) to 48 s (1,458 k-points, spin-polarised) on 4 vCPUs, summing to 1.8 min.", "The learned potential PET-OMat, finite-difference Hessian to precondition DFT's relaxation, 2 runs (2 atoms): 8 to 13 s each on 4 vCPUs (Intel Xeon).", "VASP, r²SCAN-L relaxation, 2 runs (2 atoms, 3 steps): 93 s (13×13×13 k-mesh) and 2.2 min (4,000 k-points) on 4 vCPUs (AMD EPYC).", "VASP, r²SCAN-L single point with band energies (2 atoms, 1,458 k-points, bands at 140 k-points): 1.7 min on 4 vCPUs (AMD EPYC).", "Together these used 30 vCPU-minutes."]}}